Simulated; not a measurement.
{"material": "amorphous Ta₆₇Ba₃₃ oxide", "family": "optical oxide films and glasses", "design": {"base": "Ta", "second": "Ba", "second_percent": 33, "third": null, "third_percent": 0, "fourth": null, "fourth_percent": 0}, "nominal_atomic_percent": {"Ba": 10.98, "O": 66.72, "Ta": 22.3}, "method": "One cell of this glass, which learned potentials quenched from the melt and DFT then relaxed. One cell's values scatter about the glass's. Springs kept the hot anions from pairing. So fast a quench leaves more disorder than a real glass has, and the composition may really crystallise or unmix. VASP then calculated the cells in r²SCAN+rVV10 at one k-point, without spin. A cell counts as relaxed if no force is over 0.15 eV/Å. A learned potential proposes how the ions follow a strain or a field, and directions in which it slides are pinned. That can leave one cell's modulus a fifth too high. The moduli are Voigt's averages, an upper bound. Neighbours are counted within 1.32 times the cation's usual distance to its three nearest anions, and their means are over the cations. The mean bond length averages each kind of bond's median. The formation energy is from the elements' crystals and molecules, whose runs had their own cutoff and k-meshes, with no correction. The electrons' responses are plain r²SCAN's. The spectrum is of independent electrons on a finer mesh, with the empty bands raised by HSE06's shift. Tauc's line is fitted where α is 30,000 to 200,000 per cm, and no gap is given where it ends well below the cells' lowest transitions. The index is at 633 nm, from ε∞ in a finite field, with that spectrum's dispersion.", "check_against_measurements": {"summary": "Against measurements on dense films and bulk glasses of oxides and oxynitrides, this method's mean error, and its root-mean-square error in a change, were: density 1% low and 5% (45 cases); Young's modulus 18% low and 21% (29 cases); index 1% high and 3% (34 cases); dielectric constant κ 3% low and 37% (76 cases); Tauc gap 13% low and 23% (31 cases, and 1 with no value). Over amorphous materials of all sorts, they were 1% high and 2% for 50 bond lengths, and 1% high and 13% for 53 coordination numbers. No formation energy or thermal conductivity was compared.", "properties": {"density": {"bar": "met", "least_change_taken_as_resolved": "12%"}, "Young's modulus": {"bar": "missed, with an error in a change of 21% (23% among films), against a bar of 11% and 64% for predicting no change", "least_change_taken_as_resolved": "26%"}, "refractive index": {"bar": "missed, with an error in a change of 4.1% among films, against a bar of 3.5% and 19% for predicting no change", "least_change_taken_as_resolved": "7%"}, "dielectric constant κ": {"bar": "missed, with an error in a change of 37% (45% among films), against a bar of 15% and 90% for predicting no change", "least_change_taken_as_resolved": "57%"}, "Tauc gap": {"bar": "missed, with an error in a change of 23%, against a bar of 9% and 39% for predicting no change", "least_change_taken_as_resolved": "26%"}, "mean bond length": {"bar": "missed, with an error in a change of 2.7% among films, against a bar of 2% and 22% for predicting no change", "least_change_taken_as_resolved": "4%"}, "mean coordination number": {"bar": "missed, with an error in a change of 13% (15% among films), against a bar of 10% and 69% for predicting no change", "least_change_taken_as_resolved": "17%"}}}, "atoms_in_the_cell": {"Ba": 11, "O": 66, "Ta": 22}, "density_g_per_cm3": 6.826, "youngs_modulus_gpa": 54.964, "mean_coordination": 6.303, "mean_bond_length_angstrom": 2.345, "formation_energy_ev_per_atom": -3.176, "static_dielectric_constant": 13.418, "refractive_index": 1.925, "tauc_gap_ev": 5.106, "bulk_modulus_gpa": 52.593, "shear_modulus_gpa": 20.728, "electronic_dielectric_constant": 3.587, "hse06_gap_between_levels_at_gamma_ev": 4.649, "failures": [], "structure_from_the_learned_potential": {"cubic_cell_side_angstrom": 11.796, "positions_angstrom": {"Ba": [[3.408, 3.723, 9.209], [4.716, 9.955, 11.224], [4.833, 1.239, 4.407], [10.971, 5.204, 8.101], [3.159, 7.689, 8.093], [8.811, 11.189, 1.626], [1.287, 3.925, 0.684], [0.443, 8.716, 11.13], [7.015, 6.702, 8.753], [9.464, 1.174, 6.28], [10.506, 7.563, 3.541]], "O": [[5.81, 2.931, 9.197], [8.165, 6.867, 2.65], [0.48, 5.961, 2.308], [6.438, 2.196, 0.125], [4.639, 6.27, 6.473], [10.724, 4.584, 10.782], [1.514, 5.031, 4.492], [6.631, 8.306, 5.606], [7.469, 3.331, 2.629], [9.864, 10.184, 11.183], [7.689, 6.604, 11.75], [0.448, 7.565, 8.629], [7.541, 1.512, 8.14], [0.576, 1.245, 4.467], [2.139, 1.562, 10.78], [10.402, 7.69, 6.383], [5.963, 9.508, 8.537], [1.783, 8.116, 3.495], [2.266, 5.229, 7.13], [0.4, 10.254, 4.217], [2.924, 8.042, 10.768], [4.46, 4.324, 11.782], [9.476, 6.667, 9.73], [0.208, 11.505, 10.425], [6.234, 10.888, 3.705], [1.704, 1.287, 1.826], [6.969, 2.253, 5.626], [3.783, 5.864, 4.172], [2.902, 11.076, 5.923], [9.271, 4.661, 3.905], [11.719, 11.294, 1.584], [8.319, 3.445, 10.258], [3.108, 10.294, 8.832], [6.292, 0.097, 10.009], [5.046, 0.393, 7.515], [5.124, 7.523, 0.319], [0.753, 3.412, 8.952], [7.616, 4.472, 7.416], [2.673, 10.973, 3.379], [8.491, 10.799, 8.752], [1.329, 8.971, 6.339], [11.504, 2.114, 11.186], [10.497, 7.309, 0.619], [4.644, 6.137, 9.665], [2.04, 1.157, 8.117], [7.401, 11.067, 6.335], [11.362, 3.361, 6.045], [8.958, 1.022, 10.602], [10.791, 1.125, 8.593], [10.928, 10.146, 8.348], [11.465, 3.307, 3.047], [9.373, 4.369, 0.98], [8.884, 9.775, 3.979], [3.044, 6.096, 1.458], [6.498, 5.612, 4.752], [2.608, 2.948, 5.24], [4.702, 3.601, 6.678], [9.375, 1.48, 3.782], [6.205, 5.353, 1.848], [4.562, 2.845, 2.429], [2.396, 10.712, 0.26], [9.563, 1.909, 1.199], [5.643, 7.721, 3.075], [7.061, 9.299, 1.038], [3.834, 8.586, 5.123], [2.137, 5.444, 10.701]], "Ta": [[3.264, 11.628, 7.65], [6.705, 11.134, 8.237], [2.101, 6.321, 3.025], [6.664, 7.562, 1.363], [9.514, 6.101, 11.496], [10.013, 11.31, 9.787], [7.545, 5.195, 3.31], [2.245, 9.588, 4.711], [0.71, 3.204, 4.684], [5.634, 3.602, 1.212], [7.081, 1.904, 10.124], [11.557, 8.684, 7.372], [3.647, 6.389, 11.257], [0.605, 1.692, 9.385], [0.939, 11.771, 3.139], [3.356, 4.732, 5.793], [9.515, 2.982, 2.801], [5.226, 7.194, 4.862], [9.781, 2.993, 11.386], [7.278, 9.944, 4.83], [6.527, 3.047, 7.214], [1.288, 0.312, 0.183]]}}, "structure_relaxed_by_dft": {"cubic_cell_side_angstrom": 11.679, "positions_angstrom": {"Ba": [[3.43, 3.577, 9.1], [4.588, 9.922, 11.147], [4.999, 1.269, 4.446], [10.459, 5.053, 7.874], [3.119, 7.607, 8.091], [8.693, 11.18, 1.471], [1.314, 3.85, 0.687], [0.482, 8.603, 10.971], [7.011, 6.955, 8.522], [9.318, 0.531, 6.184], [10.538, 7.669, 3.478]], "O": [[5.931, 3.0, 9.065], [8.205, 6.903, 2.545], [0.503, 5.887, 2.349], [6.636, 2.252, 0.109], [4.782, 6.174, 6.611], [10.708, 4.79, 11.04], [1.683, 4.806, 4.404], [6.629, 8.218, 5.927], [7.443, 3.293, 2.701], [9.686, 9.809, 10.872], [7.495, 6.912, 11.587], [0.384, 7.447, 8.546], [7.463, 1.394, 7.971], [0.608, 1.077, 4.514], [1.992, 1.579, 10.622], [10.233, 7.433, 6.3], [5.598, 9.417, 8.455], [1.995, 8.004, 3.328], [2.39, 5.108, 7.072], [0.385, 10.011, 4.099], [2.947, 7.916, 10.715], [4.657, 4.288, 11.593], [9.373, 6.675, 9.679], [0.007, 11.408, 10.304], [6.289, 11.001, 3.371], [1.621, 1.25, 1.794], [7.207, 2.306, 5.539], [3.879, 5.885, 4.241], [2.67, 10.919, 5.882], [9.306, 4.615, 3.893], [11.483, 11.177, 1.553], [8.557, 3.215, 9.871], [2.749, 10.216, 8.775], [6.077, 0.128, 9.83], [4.767, 0.445, 7.494], [4.895, 7.529, 0.73], [0.525, 3.5, 8.9], [7.771, 4.549, 7.352], [2.668, 10.806, 3.305], [8.224, 10.544, 8.456], [1.3, 8.6, 6.132], [11.249, 2.153, 11.111], [10.379, 7.449, 0.75], [4.809, 6.204, 9.652], [1.786, 1.246, 7.969], [6.812, 10.869, 6.071], [11.285, 3.255, 6.014], [8.701, 0.671, 10.525], [10.488, 1.105, 8.469], [10.74, 10.063, 7.985], [11.386, 3.162, 3.078], [8.726, 4.609, 0.809], [8.716, 9.705, 4.013], [3.081, 5.735, 1.476], [6.626, 5.652, 4.706], [2.677, 2.782, 5.307], [4.873, 3.53, 6.5], [9.355, 1.221, 3.784], [6.153, 5.4, 1.929], [4.607, 2.788, 2.357], [2.226, 10.584, 0.212], [9.449, 2.111, 1.256], [6.057, 8.169, 3.409], [6.883, 9.407, 0.968], [3.931, 8.542, 5.162], [2.295, 5.312, 10.572]], "Ta": [[2.984, 11.546, 7.589], [6.419, 10.98, 8.004], [2.176, 6.157, 3.007], [6.597, 7.685, 1.449], [9.325, 6.301, 11.487], [9.77, 11.039, 9.564], [7.631, 5.226, 3.225], [2.303, 9.404, 4.641], [0.775, 3.013, 4.698], [5.748, 3.6, 1.235], [7.074, 1.77, 9.974], [11.409, 8.484, 7.209], [3.762, 6.285, 11.2], [0.383, 1.758, 9.265], [0.922, 11.569, 3.091], [3.425, 4.59, 5.709], [9.433, 2.827, 2.996], [5.35, 7.119, 5.107], [9.653, 3.251, 11.356], [6.959, 9.709, 4.469], [6.7, 3.098, 7.121], [1.127, 0.319, 0.135]]}}, "run_times": ["melt and quench on the learned potential PET-MAD-S 1.6 (with VASP's single points, to correct its pressure), 6 runs (97 to 99 atoms): 6,395 to 12,802 s each on 4 vCPUs (AMD EPYC).", "r²SCAN+rVV10 relaxation in VASP, 6 runs (97 to 99 atoms): 869 to 3,307 s each on 16 vCPUs (AMD EPYC, Intel Xeon).", "r²SCAN response to a field in VASP, 4 runs (99 atoms): 1,307 to 3,634 s each on 16 vCPUs (AMD EPYC, Intel Xeon).", "r²SCAN response to a field in VASP (again, by damped steps, as the Born charges had missed their sum rule) (99 atoms): 5,341 s on 16 vCPUs (AMD EPYC).", "r²SCAN+rVV10 force constants in VASP, 4 runs (99 atoms): 1,162 to 1,863 s each on 16 vCPUs (AMD EPYC, Intel Xeon).", "r²SCAN+rVV10 elastic constants in VASP, 6 runs (97 to 99 atoms): 1,302 to 2,264 s each on 16 vCPUs (AMD EPYC, Intel Xeon).", "HSE06 levels in VASP, 4 runs (99 atoms): 308 to 427 s each on 16 vCPUs (AMD EPYC).", "r²SCAN optical spectrum in VASP, 4 runs (99 atoms): 662 to 1,082 s each on 16 vCPUs (Intel Xeon)."]}